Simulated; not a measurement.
{"formula": "Mg2V2O7", "space_group": "P2_1/c", "property": "Bader charges", "method": {"name": "r²SCAN, with Bader's analysis of the density", "program": "our DFT code", "known_error": "In our tests on over 100 crystals, our DFT code's and VASP's mean charges of an element differed by 0.01 e in the median, and by about 0.3 e at most, in perchlorates, where our DFT code's match a calculation with all the electrons."}, "notes": ["Sites are numbered by element in the order of the structure's list, and are given only where an element's atoms differ by 0.05 e or more.", "A Bader charge is not an oxidation state: in a salt it's usually smaller, and in an alloy it also counts how the atoms share the space.", "Our own script averages the atoms' charges, and gives any maximum of the density on a bond between two like atoms of a non-metal or metalloid to those atoms.", "The remaining notes are on the crystal's structure and ground state.", "In our tests on thirteen oxides of pentavalent V, the gap in r²SCAN was from 13% narrower than the measured one to 30% wider, and more often wider."], "structure": {"cell": {"a": 6.601, "b": 8.387, "c": 9.456, "beta": 100.71}, "sites": [["Mg", "4e", 0.1468, 0.1215, 0.4638], ["Mg", "4e", 0.3076, 0.1105, 0.181], ["V", "4e", 0.1931, 0.0201, 0.8143], ["V", "4e", 0.3595, 0.7419, 0.0308], ["O", "4e", 0.0287, 0.0782, 0.2472], ["O", "4e", 0.149, 0.6216, 0.9956], ["O", "4e", 0.1717, 0.131, 0.9598], ["O", "4e", 0.252, 0.1406, 0.6845], ["O", "4e", 0.3225, 0.6278, 0.6522], ["O", "4e", 0.3919, 0.6296, 0.3769], ["O", "4e", 0.4295, 0.1307, 0.399]], "relaxed_in": "r²SCAN", "starting_structure": "a measured one from the Crystallography Open Database"}, "values": {"mean_charges_e": {"Mg": 1.77, "V": 2.28, "O": -1.16}, "charges_of_unlike_sites_e": {"O1": -1.16, "O2": -1.2, "O3": -1.17, "O4": -1.16, "O5": -1.02, "O6": -1.2, "O7": -1.21}, "mean_basin_volumes_Å3": {"Mg": 4.7, "V": 7.5, "O": 14.9}}, "ground_state": {"method": "r²SCAN", "program": "our DFT code", "energy_above_hull_meV_per_atom": 0, "magnetic_order": "none"}, "run_times": {"this_property": ["Our DFT code, r²SCAN single point with Bader charges (44 atoms, 72 k-points): 41 s on 16 vCPUs (Intel Xeon)."]}}